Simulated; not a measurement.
{"formula": "Rb3NaMn2Cl8", "space_group": "P-3m1", "property": "refractive index and optical absorption", "method": {"name": "r²SCAN+U+rVV10 by independent particles, moved to HSE06's gap, without excitons, local fields, phonons or spin–orbit coupling", "program": "dft", "known_error": "We have no test on magnets, and in our tests on 54 other crystals with direct gaps over 1.2 eV, it missed the refractive index measured below the gap by 3% on average."}, "notes": ["In a magnet one shift for all transitions is crude, and those within an ion's own shell, which colour many such crystals, are missing.", "The onsets share the error of HSE06's gap. We have no test on such salts of divalent manganese, and in our tests on ten ionic halides without moments, to which it gave 4 to 6 eV, HSE06 was 1.1 to 2.6 eV narrower than the measured band gap.", "The remaining notes are on the crystal's structure and ground state.", "In our tests on five chlorides and bromides, the gap in r²SCAN with a U was up to 1.5 eV too narrow.", "r²SCAN+U+rVV10 can choose the wrong magnetic order, or give one to a crystal that really has none."], "caution": "Some of these results are doubtful; see the notes after them.", "values": {"refractive_index_at_long_wavelengths": 1.62, "electronic_permittivity": 2.61, "refractive_index_at_589_nm": 1.64, "refractive_index_at_589_nm_by_polarisation": {"across c": 1.62, "along c": 1.66}, "birefringence_at_long_wavelengths": 0.032, "birefringence_at_589_nm": 0.034, "abbe_number": 44, "onset_of_direct_absorption_at_1_per_μm_eV": 5.53, "onset_above_band_gap_eV": 0.21, "onset_of_direct_absorption_at_10_per_μm_eV": 6.63, "direct_absorption_at_589_nm_per_μm": 0, "efficiency_of_an_ideal_solar_cell_0.5_μm_thick_by_direct_absorption_percent": 0.0}, "structure": {"cell": {"a": 7.204, "c": 9.227}, "sites": [["Rb", "1a", 0, 0, 0], ["Rb", "2d", "1/3", "2/3", 0.3893], ["Na", "1b", 0, 0, 0.5], ["Mn", "2d", "1/3", "2/3", 0.8045], ["Cl", "2d", "1/3", "2/3", 0.0537], ["Cl", "6i", 0.1646, 0.8354, 0.6874]], "relaxed_in": "r²SCAN+U+rVV10 (U = 1.7 eV on Mn)", "starting_structure": "a calculated one from the Alexandria database"}, "ground_state": {"method": "r²SCAN+U+rVV10", "program": "dft", "energy_above_hull_meV_per_atom": 64, "magnetic_order": "antiferromagnetic"}, "notes_on_the_results": {"notes": ["Every transition is moved up by 0.75 eV, which makes the least direct gap 5.32 eV, as in HSE06. That is also its band gap.", "The transition across r²SCAN+U+rVV10's least direct gap is weak: its Kane energy 2|p|²/m is 0.51 eV, as a mean over polarisations (0.76 across c and 0.00 along c). That is summed over the 2 transitions within about 0.03 eV of the lowest. The first transition at that point whose mean Kane energy is 1 eV or more lies 1.48 eV higher.", "Some polarisation reaches 1 per μm at 5.37 eV, and at 5.63 eV all of them do, a spread of 0.26 eV. By axis, it is first reached at 5.47 eV across c and 5.63 eV along c.", "Up to 12 eV, the mean ε₂, smoothed by 0.1 eV, has peaks of 2.0 at 7.1 eV, 3.5 at 9.2 eV and 3.3 at 10.8 eV.", "The order of its spins splits polarisations that the given structure makes alike, so the spread of the onsets is unsure, and the birefringence may owe something to that order."]}, "run_times": {"this_property": ["HSE06 single point with band energies (28 atoms, 8 k-points, bands at 4 k-points, spin-polarised): 75 s on 32 vCPUs (Intel Xeon).", "r²SCAN+U+rVV10 single point with independent-particle optics (28 atoms, 72 k-points, 287 bands, k·p interpolation between the k-points, spin-polarised): 3.0 min on 16 vCPUs (AMD EPYC).", "r²SCAN+U+rVV10 single point with independent-particle optics (28 atoms, 72 k-points, 1 k-point for the optics, 100 empty bands, spin-polarised): 1.7 min on 16 vCPUs (Intel Xeon).", "Together these used 1.9 vCPU-hours."]}}